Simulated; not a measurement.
{"formula": "C19H11N3", "space_group": "P-1", "property": "effective masses", "method": {"name": "r²SCAN+rVV10 without spin–orbit coupling or phonons, as the bare bands' conductivity masses, averaged over each edge's carriers at 300 K", "program": "The DFT code and BoltzTraP2 26.3.1"}, "notes": ["A carrier's mass is the harmonic mean over directions.", "The distance to the next band is the least at one k-point, among the states within 0.1 eV of the edge.", "A density-of-states mass gives the effective density of states at 300 K, and can lie under the conductivity mass where a band isn't parabolic.", "Values are capped at 50 mₑ. A heavier mass is only rough, and the interpolation's noise can make it far too light.", "Coordinates of k are in the reciprocal axes of the conventional cell."], "caution": "The crystal's structure or ground state is in some doubt; see the notes after the results.", "structure": {"cell": {"a": 8.77, "b": 9.075, "c": 9.794, "alpha": 83.86, "beta": 62.28, "gamma": 78.16}, "sites": [["C", "2i", 0.0274, 0.2156, 0.4495], ["C", "2i", 0.0238, 0.7764, 0.887], ["C", "2i", 0.058, 0.1382, 0.3256], ["C", "2i", 0.0904, 0.8016, 0.7205], ["C", "2i", 0.1207, 0.6659, 0.5072], ["C", "2i", 0.1599, 0.5092, 0.7083], ["C", "2i", 0.1889, 0.92, 0.1484], ["C", "2i", 0.1928, 0.6549, 0.6218], ["C", "2i", 0.1995, 0.0168, 0.2453], ["C", "2i", 0.1943, 0.574, 0.3835], ["C", "2i", 0.2074, 0.912, 0.676], ["C", "2i", 0.244, 0.3774, 0.6354], ["C", "2i", 0.3234, 0.8022, 0.0753], ["C", "2i", 0.3287, 0.446, 0.3589], ["C", "2i", 0.353, 0.993, 0.2634], ["C", "2i", 0.3514, 0.3576, 0.4726], ["C", "2i", 0.3904, 0.345, 0.9743], ["C", "2i", 0.4739, 0.7792, 0.0963], ["C", "2i", 0.4886, 0.8764, 0.19], ["H", "2i", 0.0676, 0.5089, 0.8299], ["H", "2i", 0.106, 0.1908, 0.5104], ["H", "2i", 0.0729, 0.9323, 0.1323], ["H", "2i", 0.1457, 0.5964, 0.2982], ["H", "2i", 0.2246, 0.2757, 0.7056], ["H", "2i", 0.3097, 0.7247, 0.0065], ["H", "2i", 0.3335, 0.6565, 0.563], ["H", "2i", 0.3668, 0.0677, 0.3346], ["H", "2i", 0.404, 0.4053, 0.2415], ["H", "2i", 0.3938, 0.1395, 0.796], ["H", "2i", 0.4423, 0.2514, 0.4383], ["N", "2i", 0.03, 0.2387, 0.9813], ["N", "2i", 0.3003, 0.9982, 0.6383], ["N", "2i", 0.2815, 0.4477, 0.0311]], "relaxed_in": "r²SCAN+rVV10", "starting_structure": "a measured one from the Crystallography Open Database"}, "values": {"electron_mass_mₑ": 24, "electron_masses_by_direction_mₑ": {"at 24° from [1−1−1]": 12, "at 19° from c": 36, "at 12° from [110]": "over 50"}, "electron_density_of_states_mass_mₑ": 12, "effective_density_of_conduction_states_at_300_K_per_cm3": 1e+21, "conduction_bottom_at": "zone-boundary point k = (0.5, 0.5, 0.5)", "distance_to_the_next_conduction_band_eV": 0.0, "hole_mass_mₑ": 4.7, "hole_masses_by_direction_mₑ": {"at 9° from a": 2.2, "at 19° from [011]": 6.3, "at 11° from [01−1]": 30}, "hole_density_of_states_mass_mₑ": 6.5, "effective_density_of_valence_states_at_300_K_per_cm3": 4.2e+20, "valence_top_at": "near k = (−0.01, 0.16, 0.18)", "distance_to_the_next_valence_band_eV": 0.26}, "ground_state": {"method": "r²SCAN+rVV10", "program": "dft", "energy_above_hull_meV_per_atom": 328, "magnetic_order": "none"}, "notes_on_the_results": {"notes": ["Electrons, whose edge lies at the zone-boundary point k = (0.5, 0.5, 0.5): 11.9 mₑ at 24° from [1−1−1], 36.5 at 19° from c and 68 at 12° from [110], with a harmonic mean of 23.8. Their density-of-states mass, with all bands and valleys, is 12.0 mₑ. At the edge's own wavevector, the next band lies 0.05 eV higher. Among the states within 0.1 eV of the edge, that vertical distance falls to zero.", "The remaining notes are on the crystal's structure and ground state.", "Its volume ends 7% smaller than in the measured structure from which it began. The calculation leaves out thermal and zero-point expansion.", "In our tests on crystals of molecules, so narrow a gap in r²SCAN+rVV10 was typically 25 to 40% narrower than HSE06's, which may itself be too narrow."], "on_the_method": {"known_error": "We have no test on crystals of molecules or on bands as narrow as its electrons' and holes', whose masses depend strongly on the functional, and whose real carriers often hop as small polarons."}}, "run_times": {"this_property": ["r²SCAN+rVV10 single point with band energies, 5 runs (66 atoms, 18 k-points): from 9 s (bands at 1 k-point) to 2.1 min (bands at 320 k-points) on 16 vCPUs (Intel Xeon), summing to 6.0 min.", "BoltzTraP2, band interpolation and Boltzmann transport (66 atoms, 4 bands, 319 irreducible k-points): 2 s on 4 vCPUs (AMD EPYC).", "Together these used 96 vCPU-minutes."]}}